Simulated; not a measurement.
{"film": "amorphous InGaZnO₄ (cooled at 270 K/ps)", "defect": "an oxygen vacancy", "method": "Plane-wave PAW DFT in VASP 6.6.1, with the potentials In_d, Ga_d_GW, Zn, O and H, at 450 eV, in a periodic amorphous cell of about 72 metal atoms, made self-consistent at the one k-point (¼, ¼, ¼). Each run begins with a rough one in PBEsol, which in a charged cell gives a BRMIX warning, as it starts from neutral atoms. Every run is a single point at a structure that r²SCAN relaxed in our DFT code, in a cell that a learned potential had quenched. A defect's structure is a minimum from a search about one site. It needn't be the lowest there, nor its charge the stable one. The cell has one defect for about 100 O, and a uniform background cancels any charge. Its O are matched to the perfect film's by the least movement, which also names any vacant site, and a distance from the defect is from the nearest of that site and its H. r²SCAN and LAK are meta-GGAs, and HSE06 is a screened hybrid. A shift is a core electron's binding energy, as XPS sees it, less its element's mean in the perfect cell. An initial-state shift has no hole, and is that of the depth of r²SCAN's 1s level, for the metals too. A shift with the hole comes from the cost in total energy of taking an electron from one atom's O 1s, In 3d, Ga 2p or Zn 2p shell and out of the cell, while the valence electrons relax, without spin, and the atoms and the other core electrons are held. That cost less the 1s level's depth is set against its mean over eight O, or two atoms of that metal, drawn at random from the perfect cell, and the difference is added to the initial-state shift. A defect's cell is aligned with the perfect one on the levels of the half of the atoms that lie furthest from the defect. The atoms described are any hydroxyl's O, the nearest metal to any H on metal and, where electrons are trapped, the nearby metal or pair of metals whose spheres gain most s electrons in r²SCAN. Beside an H, those must also match the metals that hold the electrons in our DFT code. If that leaves no O or no metal, the most changed one is added, which is that within 4 Å whose 1s level the defect moves most, up or down. In, Ga and Zn count as bonded to O within 2.65, 2.35 and 2.5 Å, and to H within 2.45, 2.2 and 2.25, and H to O within 1.3.", "film's_making": "The film is modelled by 8 cubic, periodic and stoichiometric cells of 168 atoms, with no surface and no hydrogen of their own. A learned potential cooled each from a melt, at 270 K/ps from 1,900 to 700 K, at no pressure. r²SCAN relaxed the cells to zero pressure, though a cube keeps a shear stress of about 1 GPa, and aged them: it put a vacancy (neutral, and +2) or a proton at each O, or a hydride beside each metal atom, relaxed, undid that and relaxed again, and kept any form that was over 0.04 eV lower with no O–O or metal–metal bond. A wider search can still find lower ones. A sputtered or ALD film isn't made so, and its structure may differ.", "known_errors": "An initial-state shift can have the wrong sign beside a defect: in our first 450 or so defects, r²SCAN's hole added 0.4 to 1.0 eV at a hydroxyl, and took 0.3 to 1.0 eV from a metal with trapped electrons, 0.2 ± 0.1 from a hydride's metal and 0.1 ± 0.2 from an O beside a vacancy. Beside a charged defect that was alone, with no free carriers, the shifts would be roughly 0.2 eV higher for each positive charge and lower for each negative one, which can be 100% of them, and that isn't added. The few drawn atoms leave the zero of the shifts with a hole unsure by about 0.04 eV, or 8% of a shift of 0.5 eV. In five defects' cells, a cutoff of 600 eV or four k-points moved r²SCAN's shifts by at most 0.01 eV, or 2% of their mean size. Between gases, such shifts were within about 5% of those of PySCF with all electrons, though each metal had only two or three gases. No larger cell was tried, and no second code has repeated a film.", "lab_check": "Against hydroxyls' measured O 1s shifts in eight crystalline hydroxides and oxyhydroxides, r²SCAN's were 14% (0.16 eV) off on average, mostly too small, which passes our bar of 25%. LAK's and HSE06's were 12% off. In amorphous InGaZnO₄, ZnGa₂O₄ and ZnAl₂O₄, seven separations of O 1s from a metal's line, less the same in that metal's own oxide, were 92% (0.23 eV) off in r²SCAN, which misses that bar, though the sources themselves scatter by 0.1 to 0.3 eV. The shifts of metal–metal bonds in GaSe and InSe had the right sign and were 33% too small, but are too few for a test. No shift at a vacancy or a hydride was checked.", "series": "XPS shifts: oxygen vacancies in amorphous InGaZnO₄ (cooled at 270 K/ps)", "cell": {"name": "cell 3, site 121", "atoms_with_no_defect": "In24 Ga24 Zn24 O96", "side_Å": 13.01, "film's_density_g/cm³": 5.75}, "charge": "0", "metals_about_the_vacant_site_in_the_perfect_film": "In2Zn2", "atoms_within_4_Å_of_the_defect_or_described_below,_by_their_numbers_in_this_cell,_xyz_in_Å": "the vacant site: 0.00 0.00 0.00; Zn 55: -0.56 -0.09 1.55; In 2: -0.19 -1.67 -0.93; In 14: 2.07 0.32 0.07; Zn 60: -2.38 0.80 -0.54; O 129: -2.01 -0.76 -1.57; O 86: 1.90 -1.06 -1.68; O 109: -2.21 1.13 1.40; O 142: 1.75 2.25 0.60; O 163: 2.42 -1.26 1.33; O 79: 0.75 0.82 2.86; Zn 52: 0.19 3.16 -0.25; O 136: -1.57 2.54 -1.25; O 82: -1.56 -1.30 2.86; O 137: 0.11 -3.51 -0.01; O 125: -0.06 1.19 -3.52; Ga 40: 1.23 2.63 2.54; In 4: 1.92 0.47 -3.39; O 158: 3.15 1.48 -1.85; Zn 49: 2.31 -0.51 3.17; Ga 28: -0.62 2.77 -2.80; O 97: -0.03 3.68 1.56", "about_this_form": ["The perfect film here is a lower form of the cell, to which the search for this defect led, though the drawn atoms are the first form's."], "atoms": [{"line": "O 1s of atom 142", "is": "the most changed O within 4 Å", "neighbours_(and_how_many_O_each_metal_has)": "Zn at 2.00 Å (4 O), In at 2.04 Å (5 O), Ga at 2.04 Å (5 O), In at 2.33 Å (5 O)", "from_the_defect_Å": 2.92, "in_the_perfect_film": "Zn at 2.00 Å (4 O), Ga at 2.01 Å (5 O), In at 2.06 Å (6 O), In at 2.26 Å (5 O)", "moved_from_there_Å": 0.12, "initial-state_shift_in_r²SCAN_eV": -0.14, "of_which_the_change_from_the_perfect_film_eV": 0.26, "shift_with_the_hole_eV": {"r²SCAN": -0.39, "LAK": -0.43, "HSE06": -0.39}}, {"line": "In 3d of atom 2", "is": "a metal with a share of the trapped electrons", "neighbours": "O at 2.08, 2.13, 2.21 and 2.30 Å; nearest metal Zn at 2.96 Å", "from_the_defect_Å": 1.92, "in_the_perfect_film": "O at 2.06, 2.10, 2.11, 2.15 and 2.24 Å; nearest metal Ga at 3.26 Å", "moved_from_there_Å": 0.25, "s_electrons_gained_in_r²SCAN": 0.08, "initial-state_shift_in_r²SCAN_eV": 0.33, "of_which_the_change_from_the_perfect_film_eV": 0.31, "shift_with_the_hole_eV": {"r²SCAN": -0.22, "LAK": -0.23, "HSE06": -0.27}}, {"line": "In 3d of atom 14", "is": "a metal with a share of the trapped electrons", "neighbours": "O at 2.04, 2.05, 2.23, 2.35 and 2.49 Å; nearest metal Ga at 3.00 Å", "from_the_defect_Å": 2.1, "in_the_perfect_film": "O at 2.06, 2.06, 2.13, 2.29, 2.38 and 2.39 Å; nearest metal Ga at 2.98 Å", "moved_from_there_Å": 0.07, "s_electrons_gained_in_r²SCAN": 0.05, "initial-state_shift_in_r²SCAN_eV": 0.57, "of_which_the_change_from_the_perfect_film_eV": 0.54, "shift_with_the_hole_eV": {"r²SCAN": 0.13, "LAK": 0.13, "HSE06": 0.1}}], "other_atoms_within_4_Å": {"columns": "the atom (and its neighbours), its distance from the defect in Å, its initial-state shift in r²SCAN, and the change in that from the perfect film, in eV", "rows": ["Zn 55 (3 O, was 4 O) 1.65 0.99 0.89", "Zn 60 (4 O, was 5 O) 2.57 -0.19 0.29", "O 129 (InGaZn) 2.66 -0.15 0.13", "O 86 (In3Ga) 2.75 0.93 0.10", "O 109 (Zn4) 2.85 0.12 0.19", "O 163 (In2Zn) 3.04 -0.24 0.10", "O 79 (GaZn3) 3.07 0.33 0.00", "Zn 52 (4 O) 3.17 0.37 0.11", "O 136 (GaZn3) 3.24 0.08 0.10", "O 82 (InGaZn2) 3.51 0.04 0.01", "O 137 (In2Ga) 3.51 -0.06 -0.13", "O 125 (In2Ga) 3.71 0.18 -0.05", "Ga 40 (5 O) 3.86 -0.08 0.09", "In 4 (6 O) 3.93 0.48 -0.03", "O 158 (In3Ga) 3.94 0.36 -0.07", "Zn 49 (4 O) 3.95 0.20 0.04", "Ga 28 (4 O) 3.99 -0.07 0.06", "O 97 (InGaZn) 4.00 0.14 0.02"]}, "initial-state_shifts_in_r²SCAN_of_the_cell's_95_O": {"mean_change_from_the_perfect_film_of_the_12_within_4_Å_eV": 0.06, "greatest_eV": {"here": 0.93, "at_the_same_sites_in_the_perfect_film": 0.82}, "number_over_+0.8_eV": {"here": 1, "at_the_same_sites_in_the_perfect_film": 1}}, "mean_seconds_for_one_hole_on_16_vCPUs,_with_the_last_two_starting_from_r²SCAN's_orbitals": {"the start in PBEsol": 254, "r²SCAN": 414, "LAK": 566, "HSE06": 2922}, "run_times": ["r²SCAN ground state, with core levels and field gradients, in VASP, 2 runs (167 to 168 atoms): 561 to 572 s each on 16 vCPUs (Intel Xeon).", "single points with a core hole in r²SCAN, then LAK, then HSE06, in VASP, 3 runs (167 atoms): 3,477 to 4,808 s each on 16 vCPUs (AMD EPYC).", "LAK ground state, with core levels and field gradients, in VASP (167 atoms): 925 s on 16 vCPUs (AMD EPYC).", "HSE06 ground state, with core levels and field gradients, in VASP (167 atoms): 2,624 s on 16 vCPUs (AMD EPYC)."]}